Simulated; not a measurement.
{"formula": "Cu3ScTe3", "space_group": "R-3", "property": "spin–orbit splittings at the band edges", "method": {"name": "r²SCAN with spin–orbit coupling", "program": "dft", "known_error": "In our tests on 11 semiconductors with no atom heavier than tellurium, r²SCAN's split-off energies were typically 5% under the measured ones (in Carrier and Wei, arXiv:cond-mat/0403409), while its gaps are usually too narrow, and its spin splittings have had only one test against measurement (Sakano et al., arXiv:1205.3005)."}, "notes": ["The bands, and so the gap, were made self-consistent with spin–orbit coupling, with no atom moved.", "The crystal has an inversion, which with time reversal keeps every level twofold, so no band's spins are split.", "Coordinates of k are in the reciprocal axes of the conventional cell.", "The remaining notes are on the crystal's structure and ground state.", "r²SCAN puts Cu's and Ag's filled d levels too high, so such a compound's gap is typically 0.6 to 1.1 eV too narrow, and can close.", "With spin–orbit coupling a gap in r²SCAN is usually too narrow, so it needn't be nearer the real one than the gap without."], "structure": {"cell": {"a": 7.267, "c": 20.733}, "sites": [["Sc", "6c", 0, 0, 0.1587], ["Cu", "18f", 0.0251, 0.3668, 0.6296], ["Te", "18f", 0.0103, 0.329, 0.4213]], "relaxed_in": "r²SCAN", "starting_structure": "a guess, made by putting other elements into a known structure and scaling its cell"}, "values": {"r²SCAN_gap_without_the_coupling_eV": 0.61, "r²SCAN_gap_with_the_coupling_eV": 0.4, "valence_top_at": "Γ", "conduction_bottom_at": "near k = (0.46, 0.08, 0.38)", "valence_split_off_energy_eV": 0.59, "valence_spin_splitting_meV": 0, "valence_spin_splitting_coefficient_α_eV_Å": 0, "conduction_spin_splitting_meV": 0, "conduction_spin_splitting_coefficient_α_eV_Å": 0}, "ground_state": {"method": "r²SCAN", "program": "dft", "energy_above_hull_meV_per_atom": 48, "magnetic_order": "none"}, "notes_on_the_results": {"notes": ["Without the coupling, the valence edge at Γ has three levels within 213 meV. With it, the second pair of levels there lies 154 meV lower than the first, and the third 699 meV lower. That fits one threefold level which the crystal field has split, with a split-off energy of 595 meV, though the levels' orbitals weren't examined.", "Without the coupling, the conduction edge isn't a threefold level that lies clear of the other bands, so it gets no split-off energy."]}, "run_times": {"this_property": ["r²SCAN+SOC single point with band energies (14 atoms, 4×4×4 k-mesh, with a search for the band edges over many further k-points): 22 s on 16 vCPUs (AMD EPYC)."]}}